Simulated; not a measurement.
{"material": "amorphous Hf₅₀Al₂₄La₁₇Sr₉ oxynitride with 20% N", "family": "amorphous high-κ oxides", "design": {"base": "Hf", "second": "Al", "second_percent": 24, "third": "La", "third_percent": 17, "fourth": "Sr", "fourth_percent": 9, "nitrogen": 20}, "nominal_atomic_percent": {"Al": 9.41, "Hf": 19.61, "La": 6.67, "N": 12.16, "O": 48.63, "Sr": 3.53}, "method": "One cell of this glass, which learned potentials quenched from the melt and DFT then relaxed. One cell's values scatter about the glass's. Springs kept the hot anions from pairing. So fast a quench leaves more disorder than a real glass has, and the composition may really crystallise or unmix. VASP then calculated the cells in r²SCAN+rVV10 at one k-point, without spin. A cell counts as relaxed if no force is over 0.15 eV/Å. A learned potential proposes how the ions follow a strain or a field, and directions in which it slides are pinned. That can leave one cell's modulus a fifth too high. The moduli are Voigt's averages, an upper bound. Neighbours are counted within 1.32 times the cation's usual distance to its three nearest anions, and their means are over the cations. The mean bond length averages each kind of bond's median. The formation energy is from the elements' crystals and molecules, whose runs had their own cutoff and k-meshes, with no correction. The electrons' responses are plain r²SCAN's. The spectrum is of independent electrons on a finer mesh, with the empty bands raised by HSE06's shift. Tauc's line is fitted where α is 30,000 to 200,000 per cm, and no gap is given where it ends well below the cells' lowest transitions. The index is at 633 nm, from ε∞ in a finite field, with that spectrum's dispersion.", "check_against_measurements": {"summary": "Against measurements on dense films and bulk glasses of oxides and oxynitrides, this method's mean error, and its root-mean-square error in a change, were: density 1% low and 5% (45 cases); Young's modulus 18% low and 21% (29 cases); index 1% high and 3% (34 cases); dielectric constant κ 3% low and 37% (76 cases); Tauc gap 13% low and 23% (31 cases, and 1 with no value). Over amorphous materials of all sorts, they were 1% high and 2% for 50 bond lengths, and 1% high and 13% for 53 coordination numbers. No formation energy or thermal conductivity was compared.", "properties": {"density": {"bar": "met", "least_change_taken_as_resolved": "12%"}, "Young's modulus": {"bar": "missed, with an error in a change of 21% (23% among films), against a bar of 11% and 64% for predicting no change", "least_change_taken_as_resolved": "26%"}, "refractive index": {"bar": "missed, with an error in a change of 4.1% among films, against a bar of 3.5% and 19% for predicting no change", "least_change_taken_as_resolved": "7%"}, "dielectric constant κ": {"bar": "missed, with an error in a change of 37% (45% among films), against a bar of 15% and 90% for predicting no change", "least_change_taken_as_resolved": "57%"}, "Tauc gap": {"bar": "missed, with an error in a change of 23%, against a bar of 9% and 39% for predicting no change", "least_change_taken_as_resolved": "26%"}, "mean bond length": {"bar": "missed, with an error in a change of 2.7% among films, against a bar of 2% and 22% for predicting no change", "least_change_taken_as_resolved": "4%"}, "mean coordination number": {"bar": "missed, with an error in a change of 13% (15% among films), against a bar of 10% and 69% for predicting no change", "least_change_taken_as_resolved": "17%"}}}, "atoms_in_the_cell": {"Al": 10, "Hf": 19, "La": 6, "N": 12, "O": 48, "Sr": 4}, "density_g_per_cm3": 7.127, "youngs_modulus_gpa": 116.53, "mean_coordination": 5.769, "mean_bond_length_angstrom": 2.185, "formation_energy_ev_per_atom": -3.126, "bulk_modulus_gpa": 104.646, "shear_modulus_gpa": 44.328, "failures": [], "structure_from_the_learned_potential": {"cubic_cell_side_angstrom": 11.101, "positions_angstrom": {"Al": [[6.162, 8.171, 7.359], [3.756, 9.347, 2.531], [6.795, 11.04, 0.309], [4.922, 4.462, 3.622], [0.806, 8.909, 9.989], [4.589, 10.27, 5.457], [0.242, 5.864, 1.834], [4.861, 5.998, 9.125], [2.778, 6.358, 0.301], [2.247, 0.105, 7.987]], "Hf": [[9.347, 8.193, 4.182], [0.271, 6.052, 9.73], [8.089, 5.875, 7.108], [8.293, 5.404, 10.386], [2.661, 0.307, 10.898], [1.281, 1.876, 5.666], [2.849, 8.386, 7.463], [10.146, 5.207, 4.671], [2.48, 5.29, 6.693], [4.959, 6.933, 4.86], [10.436, 3.672, 7.826], [10.541, 3.481, 0.488], [5.183, 0.292, 8.295], [10.068, 2.198, 3.579], [2.166, 4.16, 3.646], [2.264, 3.164, 9.249], [1.434, 7.56, 3.985], [8.023, 9.069, 9.671], [4.714, 8.864, 10.153]], "La": [[7.427, 3.135, 2.173], [8.204, 0.672, 6.637], [10.294, 8.736, 7.143], [6.431, 7.117, 1.553], [5.808, 3.07, 9.988], [4.071, 1.608, 2.553]], "N": [[4.534, 7.554, 8.2], [9.585, 5.439, 8.652], [2.803, 2.405, 4.443], [4.478, 6.792, 10.835], [10.32, 5.575, 0.343], [6.233, 9.602, 8.644], [9.168, 6.797, 5.608], [10.65, 6.793, 3.214], [0.22, 3.393, 9.75], [3.527, 10.283, 9.229], [1.405, 3.638, 7.229], [3.833, 5.073, 5.009]], "O": [[8.651, 3.337, 10.916], [9.088, 4.27, 6.271], [5.704, 0.345, 6.138], [2.947, 7.56, 5.563], [1.181, 5.597, 4.975], [4.655, 7.942, 3.077], [5.801, 0.771, 10.224], [9.525, 1.987, 7.851], [0.89, 0.462, 6.926], [2.082, 5.027, 10.396], [3.829, 9.876, 0.829], [10.085, 1.777, 1.626], [7.927, 8.498, 2.866], [3.247, 10.187, 6.567], [4.429, 10.554, 3.714], [6.61, 5.285, 8.995], [1.983, 6.335, 1.978], [9.114, 10.263, 8.313], [8.404, 1.473, 4.251], [10.435, 8.033, 9.552], [1.281, 9.411, 8.329], [7.933, 7.309, 10.74], [3.583, 2.304, 10.622], [8.792, 9.782, 5.361], [0.594, 4.085, 2.232], [3.89, 4.603, 8.343], [0.237, 0.857, 4.242], [6.816, 4.858, 0.7], [0.085, 3.353, 4.869], [8.433, 10.666, 10.898], [0.197, 8.767, 4.887], [3.727, 4.082, 2.376], [7.916, 7.789, 7.885], [6.334, 9.303, 0.225], [6.528, 0.932, 1.729], [0.862, 10.298, 11.003], [1.627, 7.512, 10.621], [5.55, 8.789, 5.718], [5.761, 2.959, 3.812], [1.577, 1.153, 9.4], [6.056, 5.773, 3.54], [2.092, 9.056, 2.893], [6.263, 6.445, 6.373], [3.478, 1.524, 7.743], [2.147, 0.94, 1.609], [1.534, 6.709, 7.784], [9.161, 4.134, 3.289], [6.321, 2.05, 8.043]], "Sr": [[7.066, 10.573, 3.662], [10.236, 0.759, 9.788], [4.875, 2.82, 6.193], [0.375, 10.599, 2.264]]}}, "structure_relaxed_by_dft": {"cubic_cell_side_angstrom": 11.044, "positions_angstrom": {"Al": [[6.118, 8.197, 7.29], [3.714, 9.308, 2.484], [6.759, 10.944, 0.322], [5.091, 4.459, 3.568], [0.743, 8.834, 9.973], [4.443, 10.272, 5.427], [0.243, 5.8, 1.846], [4.864, 5.998, 9.041], [2.792, 6.308, 0.283], [2.081, 0.077, 7.928]], "Hf": [[9.286, 8.116, 4.157], [0.324, 5.939, 9.606], [7.991, 5.85, 7.113], [8.33, 5.315, 10.346], [2.637, 0.311, 10.819], [1.438, 1.919, 5.783], [2.793, 8.374, 7.446], [10.097, 5.137, 4.709], [2.527, 5.318, 6.618], [4.975, 6.947, 4.784], [10.311, 3.603, 7.622], [10.599, 3.413, 0.484], [5.101, 0.332, 8.275], [10.122, 2.15, 3.705], [2.352, 4.269, 3.499], [2.23, 3.145, 9.123], [1.413, 7.515, 3.982], [8.014, 8.991, 9.644], [4.679, 8.835, 10.071]], "La": [[7.555, 2.963, 2.135], [8.109, 0.629, 6.652], [10.206, 8.678, 7.104], [6.418, 7.046, 1.506], [5.759, 3.101, 10.003], [4.093, 1.617, 2.532]], "N": [[4.504, 7.574, 8.16], [9.555, 5.378, 8.558], [2.82, 2.534, 4.368], [4.487, 6.765, 10.765], [10.307, 5.485, 0.332], [6.198, 9.634, 8.561], [9.154, 6.743, 5.621], [10.599, 6.725, 3.225], [0.209, 3.434, 9.611], [3.46, 10.239, 9.107], [1.458, 3.709, 7.196], [3.91, 5.101, 4.895]], "O": [[8.708, 3.243, 10.886], [8.806, 4.242, 6.223], [5.567, 0.391, 6.123], [2.915, 7.467, 5.561], [1.201, 5.479, 4.905], [4.656, 7.935, 3.005], [5.766, 0.746, 10.199], [9.258, 2.035, 7.932], [0.666, 0.53, 6.949], [2.118, 4.96, 10.34], [3.823, 9.848, 0.796], [10.065, 1.777, 1.708], [7.858, 8.447, 2.847], [3.026, 10.132, 6.43], [4.314, 10.527, 3.682], [6.604, 5.269, 8.934], [2.009, 6.236, 1.975], [9.063, 10.222, 8.297], [8.455, 1.325, 4.242], [10.32, 7.973, 9.525], [1.207, 9.38, 8.317], [7.945, 7.214, 10.699], [3.59, 2.251, 10.463], [8.692, 9.67, 5.385], [0.618, 4.038, 2.318], [3.908, 4.625, 8.237], [0.486, 0.92, 4.232], [6.845, 4.753, 0.694], [10.869, 3.197, 5.348], [8.406, 10.597, 10.882], [0.171, 8.751, 4.835], [3.941, 4.102, 2.26], [7.849, 7.795, 7.864], [6.321, 9.209, 0.181], [6.469, 0.857, 1.758], [0.855, 10.23, 10.972], [1.626, 7.441, 10.536], [5.459, 8.826, 5.669], [5.861, 2.929, 3.79], [1.524, 1.152, 9.356], [6.169, 5.811, 3.547], [2.06, 8.962, 2.827], [6.199, 6.502, 6.353], [3.214, 1.536, 7.469], [2.153, 0.993, 1.569], [1.499, 6.695, 7.739], [9.181, 4.049, 3.324], [6.148, 2.112, 8.036]], "Sr": [[6.953, 10.453, 3.712], [10.145, 0.779, 9.742], [4.872, 2.867, 6.137], [0.38, 10.57, 2.281]]}}, "run_times": ["melt and quench on the learned potential PET-MAD-S 1.6 (with VASP's single points, to correct its pressure), 6 runs (97 to 100 atoms): 7,253 to 10,261 s each on 4 vCPUs (AMD EPYC).", "r²SCAN+rVV10 relaxation in VASP, 6 runs (97 to 100 atoms): 566 to 2,957 s each on 16 vCPUs (AMD EPYC, Intel Xeon).", "r²SCAN response to a field in VASP, 4 runs (99 to 100 atoms): 1,991 to 3,968 s each on 16 vCPUs (AMD EPYC, Intel Xeon).", "r²SCAN+rVV10 force constants in VASP, 4 runs (99 to 100 atoms): 1,004 to 2,205 s each on 16 vCPUs (AMD EPYC).", "r²SCAN+rVV10 elastic constants in VASP, 6 runs (97 to 100 atoms): 1,535 to 2,533 s each on 16 vCPUs (AMD EPYC, Intel Xeon).", "HSE06 levels in VASP, 4 runs (99 to 100 atoms): 190 to 528 s each on 16 vCPUs (AMD EPYC, Intel Xeon).", "r²SCAN optical spectrum in VASP, 4 runs (99 to 100 atoms): 684 to 1,411 s each on 16 vCPUs (AMD EPYC, Intel Xeon)."]}